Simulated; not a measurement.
{"property": "capture of carriers at a defect's level", "host": "α-quartz SiO₂", "formula": "SiO2", "space_group": "P3_221", "defect": "S on a site of O next to a vacancy of Si", "symbol": "S_O–v_Si", "level": "(+1/0)", "method": "Every value is calculated by DFT, and not measured, in our plane-wave PAW DFT code. Each is under its method's name: the screened hybrid HSE06; DD-r²SCAN, which is r²SCAN with a share of 1/ε∞ = 0.417 of unscreened exact exchange; the middle-range hybrid HISS; or plain r²SCAN, whose gap is too narrow. The cell has 144 sites, on r²SCAN's lattice, with one mean-value k-point and smooth cutoffs centred on 510 eV (HSE06 and HISS) and 540 eV (DD-r²SCAN and r²SCAN). Each charge's start came from a search of many sites, shapes and spins in r²SCAN and HSE06, on an earlier build. HSE06 relaxed those starts. To find two states that a downhill path joins, one charge's structure is then given the other charge and relaxed. Each method relaxed both states at those spins, and followed each along the line through the minima, with closed shells kept unpolarised. Lower electronic states were searched for at both minima's structures, and not at the other points. The points take a looser SCF tolerance than the default, which moved a test's energy by under 0.2 meV. Where the carrier leaves its orbital on the defect, the difference of the two curves is extended as a straight line. Levels have Kumagai and Oba's correction (Phys. Rev. B 89, 195205), and count from that method's own band edges. The ions beyond the cell are added, as a second vibration that a point charge displaces, to the relaxation energies, Huang–Rhys factors, light, barriers and cross-sections. Cross-sections follow Alkauskas, Yan and Van de Walle (Phys. Rev. B 90, 075202), on each method's anharmonic curves. All take HSE06's electron–phonon coupling with the bands within 26 meV of the edge, uncorrected for the cell's charge, and a point charge's Sommerfeld factor at HSE06's harmonic mean mass. That analysis is by our own code. There is no spin–orbit coupling, dispersion term, vibrational entropy or narrowing of the gap by vibrations.", "lab_check": {"result": "This kind missed most of the marks that were set before it was compared with measurements. Only its levels passed. The figures are HSE06's, mostly for Si, Ge and GaN, and no gate oxide or silicon nitride was checked.", "levels": "Passed in HSE06 and DD-r²SCAN, and missed in the other two. 55 of 57 were found, and missed by 0.13 eV on average (10% of the gap), and by up to 0.67. DD-r²SCAN's missed by 0.13, HISS's by 0.18 and r²SCAN's by 0.28. Differences within a host missed by 0.14 eV, which is 90% of their mean size, though those over 0.2 eV had the right sign in 93% of pairs. The only three in oxides (Ga₂O₃ and ZnO) were all about 0.4 eV too shallow (34 to 71% of their depth). HSE06's gaps of GaN and AlN are 8% too narrow, and the other hybrids' 5 to 16% too wide. Oxides' gaps may be further off.", "relaxation_energies": "Missed. 20 were too large by 0.17 eV on average (53% of the measured mean), as an offset and not a factor, and the other hybrids' were larger still. In GaN about 0.07 eV of that comes from how the measured ones are defined. Changes within a host were good to 28%, and those over 0.1 eV had the right sign in 96% of pairs. Ten phonon energies were 37% too low, largely as they leave out the ions beyond the cell.", "light": "Missed. All 16 energies were too low, by 0.45 eV on average (17%; DD-r²SCAN's missed by 12% and HISS's by 11%) and by up to 1.3 in ZnO, though changes over 0.2 eV within a host all had the right sign. Ten widths in GaN were within 11% on average, but their order was unreliable.", "cross_sections": "Missed badly. 30 of 44 got a value. The 16 that release under three times their relaxation energy were off by a median factor of 10, and by up to 10⁵. The other 14 were off by a median factor of about 6,000, and by up to 10¹⁰ or more, nearly all too low, as were all 7 at attractive centres.", "barriers": "Missed. The cross-sections' own had a value for only 11, which missed by 0.02 eV on average, or as much as their size. Of the 16 classical barriers on the curves, 8 were under 0.1 eV, and the rest were 0.12 to 2.3 eV. So a high barrier or a small cross-section here doesn't show that the real capture is slow."}, "known_error": "A random sample, of 69 levels of 25 defects, was repeated in HSE06 in a cell about twice as large, at one k-point. In gaps over 2 eV the levels moved by 0.3% of the gap on average, the relaxation energies by 1.5% of their mean and the barriers by 5% of theirs. In narrower gaps those were 1.3%, 7% and 27%, the last mostly in a few cases. Cross-sections typically moved under twofold, but at worst by over 10⁵ (in Ge). By the later, fuller set of those repeats, about one in nine distances between the minima, and one in seven Huang–Rhys factors, moved by 10% or more. Searching 26 crossings in all coordinates changed their barriers by about 20% of their mean, and lowered 5 by over 0.1 eV. In a small cell, VASP's HSE06 repeated 172 sums of the two relaxation energies to 0.3% of their mean in the wider gaps, and to 0.5% in the narrower. In one more it ended in another electronic state, and was 55% higher. A barrier that rests on an extended curve is rough. Searching 61 defects again, with three times the random moves, found a lower state at 7 of their 183 stable charges (4%).", "definitions": "Q is the mass-weighted distance along the straight line from the higher charge's minimum (x = 0) to the lower's (x = 1). A charge's relaxation energy is its energy at the other's structure above its own minimum. Its phonon energy is from the cell's curvature along Q about that minimum, and its Huang–Rhys factor counts the phonons in its relaxation. A barrier on the curves is the least classical energy at which the two states meet, with the carrier at its band's edge. Tunnelling or a crossing off the line can make a real activation energy far lower, and a repulsive centre's field adds to it. Marcus's is (released − λ)²/4λ, for the mean relaxation energy λ, where the two are within twofold. A capture is inverted if it releases more than the final charge's relaxation energy. Light's energies are vertical ones, between the level and that band's edge. They're given where they lie in the gap and both charges keep the carrier on the defect, and don't show that it glows. A width is at half height, for a Gaussian. It takes one vibration along the line for all those in the cell, and so is narrower than they would give wherever soft and stiff ones both take part. A cross-section is for direct capture by many phonons alone, into one final structure, and is the coefficient over √(3kT/m), with the density-of-states mass. It leaves out capture through excited or hydrogen-like states, other vibrations, Auger capture and light, so a real one can be far larger. The carrier is taken to be in its band, though many oxides trap holes by themselves. A host's atom between the sites, with an empty site beside it, has sometimes just swung aside by about 1 Å, with its bonds whole. A small v is a vacancy.", "notes_with_values_in_HSE06_unless_they_name_another_method": ["Some of these results are doubtful; see the notes after them."], "band_gap_eV": {"HSE06": 7.82, "DD-r²SCAN": 10.58, "HISS": 8.97, "r²SCAN": 6.61}, "level_above_valence_band_eV": {"HSE06": 4.75, "DD-r²SCAN": 6.49, "HISS": 5.41, "r²SCAN": 3.94}, "distance_between_the_minima_u½Å": {"HSE06": 3.41, "DD-r²SCAN": 3.84, "HISS": 3.69, "r²SCAN": 3.31}, "longest_move_of_an_atom_Å": {"HSE06": 0.48, "DD-r²SCAN": 0.54, "HISS": 0.53, "r²SCAN": 0.45}, "part_of_each_relaxation_energy_from_ions_beyond_the_cell_eV": 0.33, "states": [{"charge": 1, "net_spin_μB": 1, "structure_in_HSE06": "One Si lies between the sites, with 4 O at 1.58 to 1.82 Å. One S lies between the sites, with 2 O at 1.56 to 1.58 Å. A 2-fold site of O is empty, 2.96 Å from the Si and 2.97 Å from the S. A 4-fold site of Si is empty, 4.38 Å from the Si and 1.41 Å from the S. A 4-fold site of Si is empty, 1.35 Å from the Si and 4.34 Å from the S. Those two atoms are 5.61 Å apart.", "relaxation_energy_eV": {"HSE06": 1.72, "DD-r²SCAN": 1.93, "HISS": 1.86, "r²SCAN": 1.6}, "phonon_energy_meV": {"HSE06": 40, "DD-r²SCAN": 38, "HISS": 39, "r²SCAN": 39}, "Huang_Rhys_factor": {"HSE06": 38.0, "DD-r²SCAN": 44.0, "HISS": 42.0, "r²SCAN": 35.0}}, {"charge": 0, "net_spin_μB": 0, "structure_in_HSE06": "One Si lies between the sites, with 4 O at 1.57 to 1.83 Å. One S lies between the sites, with 2 O at 1.61 to 1.63 Å. A 2-fold site of O is empty, 2.93 Å from the Si and 3.14 Å from the S. A 4-fold site of Si is empty, 4.36 Å from the Si and 1.61 Å from the S. A 4-fold site of Si is empty, 1.32 Å from the Si and 4.53 Å from the S. Those two atoms are 5.77 Å apart.", "relaxation_energy_eV": {"HSE06": 2.09, "DD-r²SCAN": 2.38, "HISS": 2.32, "r²SCAN": 1.92}, "phonon_energy_meV": {"HSE06": 30, "DD-r²SCAN": 28, "HISS": 29, "r²SCAN": 30}, "Huang_Rhys_factor": {"HSE06": 61.0, "DD-r²SCAN": 76.0, "HISS": 71.0, "r²SCAN": 55.0}}], "electron_capture": {"reaction": "S_O–v_Si(+1) + e⁻ → S_O–v_Si(0)", "centre": "attractive", "energy_released_eV": {"HSE06": 3.07, "DD-r²SCAN": 4.09, "HISS": 3.56, "r²SCAN": 2.67}, "barrier_rests_on_an_extended_curve_in": "HSE06, DD-r²SCAN and r²SCAN", "barrier_on_the_curves_eV": {"r²SCAN": 0.08}, "Marcus's_barrier_eV": {"HSE06": 0.18, "DD-r²SCAN": 0.43, "HISS": 0.26, "r²SCAN": 0.12}, "emitted_light_eV": {"HSE06": 0.98, "DD-r²SCAN": 1.71, "HISS": 1.24, "r²SCAN": 0.75}, "its_width_at_0_K_eV": {"DD-r²SCAN": 0.87, "HISS": 0.87}, "absorbed_light_that_frees_the_carrier_eV": {"HSE06": 4.79, "DD-r²SCAN": 6.02, "HISS": 5.42, "r²SCAN": 4.27}, "doubts_on_the_cross_section": "An attractive centre often captures much faster through its hydrogen-like states.", "direct_multiphonon_cross_section_at_300_K_cm²": {"HSE06": 5.4e-16, "DD-r²SCAN": 1.5e-17, "HISS": 2.5e-16, "r²SCAN": 1.1e-15}, "its_range_among_the_hybrids_in_decades": 1.6, "in_HSE06": {"coupling_eV_per_u½Å": 0.0049, "coupling_taken_at": "S_O–v_Si(0)", "Sommerfeld_factor_at_300_K": 25.0, "coefficient_at_300_K_cm³_per_s": 9e-09, "cross_section_cm²": {"150 K": 6.4e-16, "450 K": 5.7e-16}, "its_activation_energy_near_300_K_eV": 0.0}}, "hole_capture": {"reaction": "S_O–v_Si(0) + h⁺ → S_O–v_Si(+1)", "centre": "neutral", "energy_released_eV": {"HSE06": 4.75, "DD-r²SCAN": 6.49, "HISS": 5.41, "r²SCAN": 3.94}, "barrier_rests_on_an_extended_curve_in": "DD-r²SCAN", "barrier_on_the_curves_eV": {"HSE06": "not found, as too few points count", "DD-r²SCAN": "over 2.5", "HISS": "not found, as too few points count"}, "Marcus's_barrier_eV": {"HSE06": 1.07, "DD-r²SCAN": 2.18, "HISS": 1.32, "r²SCAN": 0.67}, "emitted_light_eV": {"HSE06": 3.04, "DD-r²SCAN": 4.56, "HISS": 3.55, "r²SCAN": 2.34}, "its_width_at_0_K_eV": {"HSE06": 0.63, "DD-r²SCAN": 0.63, "HISS": 0.63, "r²SCAN": 0.61}, "absorbed_light_that_frees_the_carrier_eV": {"HSE06": 6.84, "DD-r²SCAN": 8.87, "HISS": 7.73, "r²SCAN": 5.85}, "direct_multiphonon_cross_section_at_300_K_cm²": {"DD-r²SCAN": "under 1e-24", "r²SCAN": 2.1e-23}, "in_HSE06": {"coupling_eV_per_u½Å": 0.016, "coupling_taken_at": "S_O–v_Si(+1)", "Sommerfeld_factor_at_300_K": 1.0}}, "agreement_between_methods": {"the_level_lies": {"in the gap's upper half": "HSE06, DD-r²SCAN, HISS and r²SCAN"}, "the_lower_barrier_on_the_curves_is": {"the electron's": "DD-r²SCAN and r²SCAN"}, "the_electron's_capture_is": {"inverted": "HSE06, DD-r²SCAN, HISS and r²SCAN"}, "the_hole's_capture_is": {"inverted": "HSE06, DD-r²SCAN, HISS and r²SCAN"}, "range_of_λ_among_the_hybrids_as_percent_of_its_mean": 12}, "atoms_in_HSE06": {"orbital_that_takes_the_carrier": "By Löwdin's projections at x = 0.4 and one k-point, which can make like atoms differ, it has 52% on S1 (mostly p), 30% on O6 (mostly p), 5% on O2 (mostly p) and 5% on O1 (mostly p), and 0% on the half of the atoms that is furthest from the defect.", "bonds_and_near_distances_that_change_most_Å_from_+1_to_0": ["O6–S1 2.076 → 2.802", "O1–O6 2.561 → 2.945", "O2–O6 2.594 → 2.962", "Si3–O6 1.588 → 1.533", "O2–S1 1.584 → 1.635", "O1–S1 1.564 → 1.615", "Si3–O9 1.632 → 1.675", "O8–Si3 1.642 → 1.677", "Si2–O2 1.663 → 1.629"], "columns": "atom | place at x = 0, in Å from the defect's middle | move to x = 1, in Å | moments at x = 0 and 1, in μB | Bader charges likewise", "nearest_atoms": ["Si1 | -1.44 1.64 -1.80 | 0.01 -0.01 0.01 | 0.00 0.00 | 3.33 3.33", "S1 | 0.85 -2.13 1.66 | -0.05 -0.07 0.25 | 0.49 0.00 | 1.79 1.24", "O1 | -0.39 -1.17 1.64 | -0.05 -0.01 0.02 | 0.07 0.00 | -1.47 -1.45", "O2 | 2.07 -1.13 1.79 | 0.00 -0.04 0.04 | 0.06 0.00 | -1.45 -1.44", "O3 | -1.84 0.12 -1.88 | 0.01 -0.01 0.01 | 0.00 0.00 | -1.66 -1.66", "O4 | -1.80 2.29 -0.42 | -0.01 0.00 0.00 | 0.00 0.00 | -1.67 -1.67", "O5 | 0.08 1.85 -2.27 | 0.00 0.00 0.01 | 0.00 0.00 | -1.66 -1.66", "O6 | 0.95 -1.93 -0.41 | 0.02 0.17 -0.45 | 0.28 0.00 | -1.34 -1.59", "O7 | -2.38 2.61 -3.02 | 0.01 -0.01 0.00 | 0.00 0.00 | -1.70 -1.70", "Si2 | 3.32 -1.45 2.84 | -0.02 0.00 0.01 | 0.01 0.00 | 3.34 3.34", "O8 | 2.75 -3.77 0.21 | -0.02 0.08 -0.04 | 0.00 0.00 | -1.67 -1.67", "Si3 | 1.84 -3.10 -0.99 | -0.02 0.09 -0.09 | 0.02 0.00 | 3.32 3.29", "O9 | 2.88 -2.60 -2.14 | 0.14 -0.13 -0.08 | 0.01 0.00 | -1.67 -1.68"]}, "curves_in_HSE06": {"columns": "x | Q in u½Å | the cell's energy in eV above its own minimum, of S_O–v_Si(+1) | of S_O–v_Si(0). Brackets mark a point that the curve leaves out, as one charge's electrons are changing their state there or before it, and a dash one that wasn't obtained.", "points": ["-0.92 | -3.14 | 2.491 | –", "-0.71 | -2.42 | 1.437 | –", "-0.49 | -1.66 | 0.624 | (3.915)", "-0.27 | -0.93 | 0.181 | (3.019)", "0.00 | 0.00 | 0.000 | 1.754", "0.20 | 0.68 | 0.080 | 1.031", "0.40 | 1.36 | 0.290 | 0.534", "0.60 | 2.05 | 0.594 | 0.220", "0.80 | 2.73 | 0.965 | 0.052", "1.00 | 3.41 | 1.387 | 0.000", "1.32 | 4.52 | 2.162 | 0.122", "1.73 | 5.88 | 3.277 | 0.590", "2.12 | 7.24 | 4.601 | 1.414", "2.52 | 8.58 | (6.130) | 2.623"]}, "host_crystal": {"primitive_cell_Å": ["4.9192 0.0000 0.0000", "-2.4596 4.2602 0.0000", "0.0000 0.0000 5.4160"], "supercell_matrix": [[-2, 1, 0], [-2, -3, 0], [2, 1, 2]], "nearest_image_Å": 13, "means_over_directions_in_r²SCAN": {"optical_permittivity": 2.4, "static_permittivity": 4.5, "mean_longitudinal_optical_phonon_meV": 124}, "masses_of_one_band_and_valley_in_HSE06": {"electron": {"density_of_states": 0.49, "harmonic_mean": 0.49}, "hole": {"density_of_states": 4.2, "harmonic_mean": 3.0}}}, "notes_on_the_results": {"notes_with_values_in_HSE06_unless_they_name_another_method": ["In S_O–v_Si(+1), S has left its site.", "S_O–v_Si(+1) is never the lowest charge (a negative U), by at least 1.13 eV: +2 and 0 are equal at 3.86 eV from the valence band's edge.", "This S_O–v_Si(0) lies 2.03 eV above the lowest that was found at that charge, and so is metastable. The level between the two charges' lowest states is at 2.73 eV from the valence band's edge.", "In S_O–v_Si(0), S has left its site.", "A level that involves a strongly relaxed state can depend on the cell. "]}, "run_times": ["HSE06 relaxation and search for lower electronic states in our DFT code, 4 runs (143 atoms): 17 to 28 s each on one H100.", "HSE06 in our DFT code: both charges' relaxations, the points of both curves, and the searches for lower electronic states (143 atoms): 137 s on one H100.", "HSE06 relaxation of the perfect supercell, and band edges in the primitive cell, in our DFT code (144 atoms): 15 s on one H200.", "HSE06 electron–phonon couplings with the band edges in our DFT code (143 atoms): 105 s on one H100.", "DD-r²SCAN in our DFT code: both charges' relaxations, the points of both curves, and the searches for lower electronic states (143 atoms): 249 s on one H100.", "DD-r²SCAN relaxation of the perfect supercell, and band edges in the primitive cell, in our DFT code (144 atoms): 14 s on one H200.", "HISS in our DFT code: both charges' relaxations, the points of both curves, and the searches for lower electronic states (143 atoms): 187 s on one H100.", "HISS relaxation of the perfect supercell, and band edges in the primitive cell, in our DFT code (144 atoms): 24 s on one H200.", "r²SCAN in our DFT code: both charges' relaxations, the points of both curves, and the searches for lower electronic states (143 atoms): 624 s on 32 vCPUs (AMD EPYC 9755).", "r²SCAN relaxation of the perfect supercell, and band edges in the primitive cell, in our DFT code (144 atoms): 10 s on 32 vCPUs (AMD EPYC)."]}